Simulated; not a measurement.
{"formula": "ScCuSi2", "space_group": "Cmcm", "property": "plasma frequency and Fermi velocity", "method": {"name": "r²SCAN", "program": "The DFT code and BoltzTraP2 26.3.1", "known_error": "In our tests on 28 metals, its plasma frequencies missed the measured ones by 13% in the median and were mostly too high, most of all in the magnets Fe and FeSn, at 1.7 and 2.6 times the measured."}, "notes": ["The sums over the Fermi surface are at 300 K, without spin–orbit coupling. The plasma frequency is Drude's, unscreened. All electrons are taken to have one mean free path λ, which isn't calculated. Correlations that make electrons heavier are left out."], "caution": "Some of these results are doubtful; see the notes after them.", "structure": {"cell": {"a": 3.739, "b": 16.898, "c": 3.885}, "sites": [["Sc", "4c", 0, 0.0959, 0.25], ["Cu", "4c", 0, 0.3315, 0.25], ["Si", "4c", 0, 0.4635, 0.25], ["Si", "4c", 0, 0.7478, 0.25]], "relaxed_in": "r²SCAN", "starting_structure": "a calculated one from the Open Quantum Materials Database"}, "values": {"plasma_frequency_eV": 3.29, "rms_fermi_velocity_1e5_m_per_s": 5.8, "resistivity_times_mean_free_path_1e-16_ohm_m2": 28.3, "lowest_plasma_frequency_eV": 2.13, "highest_plasma_frequency_eV": 4.42, "resistivity_times_mean_free_path_along_best_axis_1e-16_ohm_m2": 16.6, "resistivity_times_mean_free_path_along_worst_axis_1e-16_ohm_m2": 55.7}, "ground_state": {"method": "r²SCAN", "program": "dft", "energy_above_hull_meV_per_atom": 88, "magnetic_order": "none"}, "notes_on_the_results": {"notes": ["The plasma frequency is 4.42 eV along c, 2.91 along a and 2.13 along b, with a root mean square of 3.29. On their own k-mesh, these sums have 0.19 states per eV and atom at the Fermi level.", "The resistivity times λ is 16.6 × 10⁻¹⁶ Ω m² along c, 35.7 along a and 55.7 along b, with a harmonic mean of 28.3.", "A check of the slopes at some points suggests that the interpolation makes the plasma frequency about 3% too low."]}, "run_times": {"this_property": ["r²SCAN single point with band energies (8 atoms, 384 k-points, bands at 125 k-points): 21 s on 4 vCPUs (Intel Xeon).", "r²SCAN single point with band energies, 21 runs (8 atoms, 384 k-points): from 4 s (bands at 318 k-points) to 95 s (bands at 1,677 k-points) on 16 vCPUs, summing to 7.7 min.", "BoltzTraP2, band interpolation and Boltzmann transport, 4 runs (8 atoms, 4 bands): from 6 s (125 irreducible k-points) to 35 s (2,035 irreducible k-points) on 4 vCPUs (AMD EPYC), summing to 57 s.", "BoltzTraP2, band interpolation and Boltzmann transport, 2 runs (8 atoms, 4 bands): 1.7 min (5,376 irreducible k-points) and 9.9 min (15,093 irreducible k-points) on 32 vCPUs.", "Together these used 8.3 vCPU-hours."]}}